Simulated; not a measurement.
{"formula": "Sr2LaBiO6", "space_group": "C2/m", "property": "refractive index and optical absorption", "method": {"name": "r²SCAN by independent particles, moved to HSE06's gap, without excitons, local fields, phonons or spin–orbit coupling", "program": "dft", "known_error": "In our tests on 54 crystals with direct gaps over 1.2 eV, it missed the refractive index measured below the gap by 3% on average, while Abbe numbers were about a quarter too high, and absorption near the edge was often only half the measured."}, "notes": ["If p, d or f levels of Bi form a band edge, spin–orbit coupling mixes them, which can brighten a weak or forbidden transition, though not one that parity forbids, and can shrink the spread between polarisations. r²SCAN misplaces the f levels of La, so the transitions from or to them are unreliable.", "The onsets share the error of HSE06's gap. In our tests on 150 semiconductors to which it gave 1 to 4 eV, HSE06 missed the measured gap by 0.3 eV on average, and was up to about 1 eV too narrow in ionic ones.", "Coordinates of k are in the reciprocal axes of the conventional cell.", "The remaining notes are on the crystal's structure and ground state.", "The gap in r²SCAN is typically 20 to 30% too narrow, by our tests."], "caution": "The crystal's structure or ground state is in some doubt; see the notes after the results.", "values": {"refractive_index_at_long_wavelengths": 1.99, "electronic_permittivity": 3.94, "refractive_index_at_589_nm": 2.04, "refractive_index_at_589_nm_by_polarisation": {"along b": 2.03, "at 3° from a": 2.04, "nearly perpendicular to the ab plane": 2.06}, "birefringence_at_long_wavelengths": 0.028, "birefringence_at_589_nm": 0.03, "abbe_number": 24, "onset_of_direct_absorption_at_1_per_μm_eV": 4.0, "onset_above_band_gap_eV": 0.6, "onset_of_direct_absorption_at_10_per_μm_eV": 4.31, "direct_absorption_at_589_nm_per_μm": 0, "efficiency_of_an_ideal_solar_cell_0.5_μm_thick_by_direct_absorption_percent": 0.0}, "structure": {"cell": {"a": 10.412, "b": 6.103, "c": 6.107, "beta": 124.15}, "sites": [["Sr", "4i", 0.246, 0, 0.7223], ["La", "2a", 0, 0, 0], ["Bi", "2d", 0, 0.5, 0.5], ["O", "4i", 0.2699, 0, 0.1567], ["O", "8j", 0.0656, 0.2598, 0.3337]], "relaxed_in": "r²SCAN", "starting_structure": "a guess, made by putting other elements into a known structure and scaling its cell"}, "ground_state": {"method": "r²SCAN", "program": "dft", "energy_above_hull_meV_per_atom": 21, "magnetic_order": "none"}, "notes_on_the_results": {"notes": ["Every transition is moved up by 1.00 eV, which makes the least direct gap 3.72 eV, as in HSE06. The band gap in HSE06 is 3.39 eV, and without phonons nothing is absorbed between the two.", "The transition across r²SCAN's least direct gap, at the zone-boundary point k = (1, 0, 0), is forbidden or nearly so: its Kane energy 2|p|²/m is under 0.01 eV. The first transition at that point whose mean Kane energy is 1 eV or more lies 0.66 eV higher.", "Some polarisation reaches 1 per μm at 3.97 eV, and at 4.05 eV all of them do, a spread of 0.08 eV. The first polarisation lies at 17° from a and the last along b, 90° apart.", "Up to 11 eV, the mean ε₂, smoothed by 0.1 eV, has peaks of 3.8 at 4.8 eV and 7.2 at 7.9 eV.", "The remaining notes are on the crystal's structure and ground state.", "The crystal lies 21 meV per atom above another structure of this formula, one from the Materials Project in space group P2_1/c."]}, "run_times": {"this_property": ["HSE06 single point with band energies (10 atoms, 60 k-points, bands at 6 k-points): 16 s on 16 vCPUs (AMD EPYC).", "r²SCAN single point with independent-particle optics (10 atoms, 5×5×5 k-mesh, 97 bands, k·p interpolation between the k-points): 72 s on 4 vCPUs (Intel Xeon).", "r²SCAN single point with independent-particle optics (10 atoms, 5×5×5 k-mesh, 1 k-point for the optics, 40 empty bands): 24 s on 4 vCPUs (Intel Xeon).", "Together these used 11 vCPU-minutes."]}}